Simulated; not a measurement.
{"fragment": "AlH(CH3)", "formula": "AlCH4", "face": "CoAl(110)", "about": "Part of a network of reactions for the thermal atomic layer deposition of CoAl on itself. The slab was cut from the crystal at rev-vdW-DF2's lattice (a = 2.839 Å), and is 6.2 Å thick, with its lowest 50% of atoms held and Al and Co outermost. It's the face that NiAl and RhAl have lowest in rev-vdW-DF2, and its surface energy is 5% above that of CoAl's own lowest, (210), at the middle of the film's range of chemical potentials. In rev-vdW-DF2's tests of this slab with Cl, CO and an adatom, a finer k-mesh than the energies' moved an energy of adsorption by up to 0.02 eV (0.8%), a wider cell (where the site was the same) by 0.006 eV (0.3%), and more held layers by 0.04 eV (1.9%), where the percentages are of those energies' mean size. The clean slab has no moment in rev-vdW-DF2, but r²SCAN+rVV10 has a magnetic state that is 41 meV an atom lower, which isn't used.", "method": "Plane-wave PAW DFT. rev-vdW-DF2 made the structures and vibrations, from starts that learned potentials proposed, and r²SCAN+rVV10, optB88-vdW and RPBE are single points on those structures. optB88-vdW is close kin to rev-vdW-DF2, so their agreement shows little, and RPBE has no dispersion, so it binds large fragments too weakly. A star marks what is adsorbed. Each fragment is alone in its cell on a clean face, where a film that grows is crowded and rough. Energies are electronic, with no zero-point energy unless they say so. The slab is Al32Co32, with its lowest 32 atoms held, in a cell of 0.91 nm² by 22.5 Å, with a dipole correction. Its k-mesh is 2×2 shifted for structures and 3×3 shifted for energies, which are extrapolated from a Gaussian smearing of 0.2 eV. Each energy had a search for lower electronic states. rev-vdW-DF2's also tested for a magnet, and the other methods have spin only where it found one. Free molecules and solids were relaxed in rev-vdW-DF2 too, in cells and meshes of their own, and each method has one cutoff for them and the slab. Atoms count as bonded within 1.22 times the sum of their covalent radii plus 0.1 Å, and hollows of different stacking aren't told apart. Wavenumbers are with the slab held still, so by the reduced mass the stretch of a bond to one of its atoms is too low, by up to about half where that atom is much the lighter.", "search": "The learned potential PET-MAD relaxed 40 starts, which were made by docking it at random sites. It then tried 16 changes to the lowest. Another learned potential relaxed 96 more starts. DFT relaxed 2 of the proposed structures.", "known_errors": ["Against 9 binding energies of H, O and small molecules on Ru, Rh and Ir, derived from measurements, the mean absolute error was 0.33 eV (29% of the mean size) in rev-vdW-DF2, 0.49 (43%) in r²SCAN+rVV10, 0.33 (29%) in optB88-vdW and 0.29 (25%) in RPBE. In rev-vdW-DF2, all of them were too strong. RPBE's error is mostly that of NH₃ and two alkanes, which it binds too weakly or not at all. In rev-vdW-DF2, 7 differences between them of over 0.2 eV (0.61 on average) were 25% off, and 100% had the right sign. So rev-vdW-DF2 missed our pass mark (0.2 eV and 25%, with differences under 50% off and 85% right in sign). Trends between faces are barely tested. No measured case had a halogen, a precursor or a large ligand, or was on Mo or a compound.", "In all 26 whole reactions that were checked against tabulated enthalpies (of metal halides, carbonyls and RuO₄), all four methods put the way from the gaseous precursor to the film too far uphill, by a mean 1.6 to 1.9 eV a molecule (47% to 57% of the mean size). Their spread doesn't show this error, and how it's shared among the steps is unknown.", "A random 75 early fragments were searched again, about three times as hard and from another seed. In rev-vdW-DF2 that found a state over 0.1 eV lower (3% of a mean formation energy) in 6 of them, by at most 0.8 eV. The larger ones among them had had about 50 to 65 starts on PET-MAD, where later ones have 112."], "first_starts_that_became_something_else_on_PET-MAD": {"Al(CH3)* + H*": 8, "AlH* + CH3*": 1}, "formation_energy_eV": {"reaction": "Al(solid) + CH4(g) → AlH(CH3)*", "rev-vdW-DF2": -1.55, "r²SCAN+rVV10": -1.77, "optB88-vdW": -1.58, "RPBE": -1.12, "range": "0.65 eV, 43% of their mean size (0.22 eV without RPBE)", "signs": "agree"}, "in_rev-vdW-DF2": {"bonded": "Al to 2 Al and 2 Co; H to 1 Co", "bonds_to_the_slab_Å": {"Al1–Co(s)": [2.33, 2.4], "Al1–Al(s)": [2.8, 2.8], "H6–Co(s)": [1.53]}, "own_bonds_Å": {"Al1–C2": 1.95, "C2–H3": 1.1, "C2–H4": 1.1, "C2–H5": 1.1, "Al1–H6": 1.99}, "bader_charge_e": 0.69, "bader_charges_e": {"Al1": 1.77, "C2": -0.74, "H3": 0.01, "H4": 0.01, "H5": 0.01, "H6": -0.38}, "work_function_eV": {"clean": 5.0, "with_it": 4.68}, "d_band_centre_of_the_bonded_atoms_when_clean_eV": -0.72, "largest_move_of_a_slab_atom_Å": 0.14, "wavenumbers_cm-1": "55 68 83 173 176 250 252 593 620 653 657 1171 1393 1397 1767 2935 3008 3024", "poses_and_their_eV_above_it_on_the_structures_mesh": [["Al to 2 Al and 2 Co; H to 1 Co", 0.0], ["Al to 2 Al and 2 Co; H to 1 Al", 0.97]], "structure_Å": "Al1 0.00 0.00 1.78; C2 0.01 0.00 3.74; H3 0.41 -0.95 4.12; H4 -1.02 0.11 4.13; H5 0.62 0.82 4.14; H6 -1.14 -1.59 1.41; Al(s) -1.74 1.13 -0.09; Al(s) 1.65 -1.26 -0.09; Co(s) -0.88 -1.25 -0.06; Co(s) 0.75 1.06 -0.15"}, "run_times": ["a search for a fragment's poses with the learned potential PET-MAD (70 atoms): 186 s on 16 vCPUs (AMD EPYC).", "relaxations with a learned potential, and not DFT (70 atoms): 15 s on one shared H100.", "rev-vdW-DF2 relaxation of a slab, 3 runs (64 to 70 atoms): 17 to 68 s each on 16 vCPUs (AMD EPYC).", "rev-vdW-DF2 single point on a slab, with a search for lower electronic states, 3 runs (64 to 70 atoms): 11 to 387 s each on 16 vCPUs (AMD EPYC).", "r²SCAN+rVV10 single point on a slab, with a search for lower electronic states, 2 runs (64 to 70 atoms): 62 to 126 s each on 16 vCPUs (AMD EPYC).", "optB88-vdW single point on a slab, with a search for lower electronic states, 2 runs (64 to 70 atoms): 23 to 42 s each on 16 vCPUs (AMD EPYC).", "RPBE single point on a slab, with a search for lower electronic states, 2 runs (64 to 70 atoms): 15 to 29 s each on 16 vCPUs (AMD EPYC).", "rev-vdW-DF2 force constants of an adsorbate by finite differences in the DFT code (70 atoms): 428 s on 16 vCPUs (AMD EPYC)."]}